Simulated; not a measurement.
{"formula": "V2IrPt8", "space_group": "C2/m", "property": "Mössbauer parameters", "of": {"nucleus": "193Ir"}, "method": {"name": "r²SCAN", "program": "dft", "known_error": "These runs use the DFT code's usual PAW data, as the ground state did."}, "notes": ["The hyperfine field rests on the calculated magnetic order, leaves out its orbital and dipolar parts, which can be as large, and isn't given as a value. It has hardly been tested at this nucleus, and may be several times off.", "Spin–orbit coupling is left out, which can move the gradients at and beside Ir and Pt. In our tests it moved some heavy elements' by next to nothing, and Bi's in Bi₂Se₃ by over half.", "The gradients are those of the magnetic state, whose order, uneven filling of the orbitals or slight distortion can give a site a gradient or an asymmetry that the structure's symmetry forbids.", "The remaining notes are on the crystal's structure and ground state.", "r²SCAN can give a metal moments that are too large, or that the real one lacks, and can choose the wrong order."], "structure": {"cell": {"a": 14.023, "b": 3.895, "c": 6.192, "beta": 105.76}, "sites": [["V", "4i", 0.2758, 0, 0.3556], ["Ir", "2a", 0, 0, 0], ["Pt", "4i", 0.0974, 0, 0.4533], ["Pt", "4i", 0.1814, 0, 0.9121], ["Pt", "4i", 0.3552, 0, 0.796], ["Pt", "4i", 0.452, 0, 0.2679]], "relaxed_in": "r²SCAN", "starting_structure": "a calculated one from the Alexandria database"}, "values": {"sites": {"Ir": {"isomer_shift_mm_per_s": -0.82, "quadrupole_splitting_mm_per_s": 0.53, "Vzz_1e21_V_per_m2": 3.44, "asymmetry": 0.14, "Vzz_axis": "at 67° to its shortest bond (to Pt)", "contact_hyperfine_field_T": null}}}, "ground_state": {"method": "r²SCAN", "program": "dft", "energy_above_hull_meV_per_atom": 85, "magnetic_order": "ferromagnetic"}, "notes_on_the_results": {"notes": ["The parameters are for atoms at rest. Velocities are for the γ ray of 73 keV. The splitting has the sign of eQVzz, for the ground level's tabulated quadrupole moment Q of +751 mb (Stone, IAEA, INDC(NDS)-0833, 2021).", "At Ir the calculation gives a contact hyperfine field of +2.6 T, counted as positive along the crystal's net spin moment.", "By Löwdin's projections in the DFT code, Ir's d orbitals hold 7.98 electrons, and dxy + dx²−y² − (dxz + dyz)/2 − dz² is 0.00, with z along the axis of Vzz. These counts move charge from anions to cations, so they compare only between sites with like neighbours, and to about 0.03 electron. A positive imbalance makes Vzz more positive, but uneven p orbitals, which aren't counted, often outweigh it.", "The isomer shift is against Ir metal, from the density at the nucleus by a straight line that is fitted to the measured shifts of 7 sites. So few sites make the known error itself unsure, and five of them are complex ions, which we calculated in salts of our own choice."]}, "run_times": {"this_property": ["r²SCAN single point with electric field gradients (11 atoms, 1,280 k-points, spin-polarised): 3.4 min on 16 vCPUs (Intel Xeon).", "r²SCAN single point with electric field gradients on a coarser k-mesh as a check (11 atoms, 600 k-points, spin-polarised): 2.0 min on 16 vCPUs (Intel Xeon).", "r²SCAN single point (11 atoms, 640 k-points, spin-polarised): 2.7 min on 16 vCPUs (Intel Xeon).", "Together these used 2.2 vCPU-hours."]}}